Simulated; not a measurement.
{"series": "RuO(PhEt)* (PhEt is ethylbenzene, C8H10), on the clean faces of conductors", "what_changes": "the face", "about": "These values are gathered from the members' own records, and the series may have further members that aren't given here. A pair of members is compared in the methods that have both. The methods disagree on it if two put it in opposite orders, each by more than any stated margin, and it's otherwise too close to tell if one is within that margin. Signs are counted likewise. A percentage is null where the mean size is within the margin. Agreement between methods doesn't show that they're right.", "quantities": [{"quantity": "the energy of Ru(solid) + 8 CH4(g) + H2O(g) → RuO(PhEt)* + 12 H2(g), in eV", "methods_and_checks": ["Plane-wave PAW DFT. rev-vdW-DF2 made the structures and vibrations, from starts that learned potentials proposed, and r²SCAN+rVV10, optB88-vdW and RPBE are single points on those structures. optB88-vdW is close kin to rev-vdW-DF2, so their agreement shows little, and RPBE has no dispersion, so it binds large fragments too weakly. A star marks what is adsorbed. Each fragment is alone in its cell on a clean face, where a film that grows is crowded and rough. Energies are electronic, with no zero-point energy unless they say so. Against 9 binding energies of H, O and small molecules on Ru, Rh and Ir, derived from measurements, the mean absolute error was 0.33 eV (29% of the mean size) in rev-vdW-DF2, 0.49 (43%) in r²SCAN+rVV10, 0.33 (29%) in optB88-vdW and 0.29 (25%) in RPBE. In rev-vdW-DF2, all of them were too strong. RPBE's error is mostly that of NH₃ and two alkanes, which it binds too weakly or not at all. In rev-vdW-DF2, 7 differences between them of over 0.2 eV (0.61 on average) were 25% off, and 100% had the right sign. So rev-vdW-DF2 missed our pass mark (0.2 eV and 25%, with differences under 50% off and 85% right in sign). Trends between faces are barely tested. No measured case had a halogen, a precursor or a large ligand, or was on Mo or a compound. In all 26 whole reactions that were checked against tabulated enthalpies (of metal halides, carbonyls and RuO₄), all four methods put the way from the gaseous precursor to the film too far uphill, by a mean 1.6 to 1.9 eV a molecule (47% to 57% of the mean size). Their spread doesn't show this error, and how it's shared among the steps is unknown."], "members": [{"member": "Ru(0001)", "rev-vdW-DF2": 6.54, "r²SCAN+rVV10": 7.24, "optB88-vdW": 6.37, "RPBE": 9.16}, {"member": "Ru(10-11)", "note": "It has a ring that lies on the slab, and holds its Ru by only one carbon, so it's well on the way to splitting.", "rev-vdW-DF2": 5.39, "r²SCAN+rVV10": 5.99, "optB88-vdW": 5.49, "RPBE": 8.92}, {"member": "Ru(10-15)", "rev-vdW-DF2": 4.82, "r²SCAN+rVV10": 5.46, "optB88-vdW": 4.76, "RPBE": 8.09}], "agreement": {"margin": 0.05, "all methods but RPBE": {"on_each_member's_sign": {"agree": 3, "disagree": 0}, "on_each_pair's_order": {"agree": 3, "disagree": 0}}, "all methods": {"on_each_member's_sign": {"agree": 3, "disagree": 0}, "on_each_pair's_order": {"agree": 3, "disagree": 0}}, "r²SCAN+rVV10 against rev-vdW-DF2": {"on_each_member's_sign": {"agree": 3, "disagree": 0}, "on_each_pair's_order": {"agree": 3, "disagree": 0}, "mean_difference": 0.647, "mean_absolute_difference_as_percent_of_the_mean_size": 11.6, "mean_absolute_difference_in_changes_between_members_as_percent_of_their_mean_size": 5.8}, "optB88-vdW against rev-vdW-DF2": {"on_each_member's_sign": {"agree": 3, "disagree": 0}, "on_each_pair's_order": {"agree": 3, "disagree": 0}, "mean_difference": -0.0433, "mean_absolute_difference_as_percent_of_the_mean_size": 2.0, "mean_absolute_difference_in_changes_between_members_as_percent_of_their_mean_size": 15.7}, "RPBE against rev-vdW-DF2": {"on_each_member's_sign": {"agree": 3, "disagree": 0}, "on_each_pair's_order": {"agree": 3, "disagree": 0}, "mean_difference": 3.14, "mean_absolute_difference_as_percent_of_the_mean_size": 56.2, "mean_absolute_difference_in_changes_between_members_as_percent_of_their_mean_size": 52.9}}}]}